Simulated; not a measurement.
{"formula": "C2H3MnN9O", "space_group": "P2_1/c", "property": "relaxed structure and formation energy", "method": {"name": "r²SCAN+rVV10", "program": "dft", "known_error": "On molecular and organic crystals with hydrogen in our tests, none with a Hubbard U, it put 14 formation energies 0.1 eV per atom below their measured enthalpies, and made volumes 5% too small, on average. Its competing phases and elements may have used any of our builds. Put on one zero, their energies agreed within 0.13 meV per atom in nine of ten, but about one magnetic run in fifty ended in another state."}, "notes": ["The hull is built from a list of measured and predicted phases of these elements, in the same method. Most of those were relaxed by a learned potential and then loosely by DFT, which in a few left the potential's cell as it was.", "In our tests the cohesive energies of 22 transition metals missed by 0.4 eV per atom on average, and a compound carries its elements' errors in proportion.", "An organic compound can lie far above the hull and still keep, since its bonds change only over high barriers.", "The groups are judged by their atoms' distances, and leave out bonds to metals.", "A label such as C1 counts that element's sites, in the structure's order.", "The formation energy is relative to antiferromagnetic δ-Mn (lower in r²SCAN+rVV10 than its usual form), graphite, O₂ molecules, N₂ molecules and H₂ molecules.", "Our list of phases has no other structure of this formula, so none was compared.", "Without a U, the gap in r²SCAN+rVV10 of a compound with moments on an open d shell can be several times too narrow.", "r²SCAN+rVV10 can choose the wrong magnetic order, or give one to a crystal that really has none."], "caution": "Some of these results are doubtful; see the notes after them.", "values": {"formation_energy_eV_per_atom": -0.148, "energy_above_hull_meV_per_atom": 230, "cohesive_energy_eV_per_atom": 4.64, "band_gap_eV": 2.85, "gap_is_direct": false, "least_direct_gap_eV": 2.87, "density_g_per_cm3": 2.39, "volume_Å3_per_atom": 9.74, "magnetic_order": "antiferromagnetic", "kind_of_order_is_decided_in_this_method": true, "net_moment_μB_per_formula_unit": 0.0, "covalent_groups_of_non_metals_per_formula_unit": {"C2HN9": 1, "H2O": 1}, "dimensions_of_bonding": 3, "is_polar": false, "nearest_neighbours_Å": {"O–H": 0.99, "N–H": 1.03, "N–N": 1.29, "C–N": 1.33, "Mn–O": 2.17}, "neighbours": {"Mn": "1 O at 2.17 Å and 5 N at 2.24 to 2.31 Å", "C1 and C2": "3 N at 1.33 to 1.36 Å", "O": "2 H at 0.99 Å (103° apart) and 1 Mn at 2.17 Å", "N1, N4 and N9": "1 C at 1.34 Å, 1 N at 1.34 to 1.35 Å (C–N–N 104 to 105°) and 1 Mn at 2.24 to 2.28 Å", "N2 and N7": "2 N at 1.29 to 1.35 Å (110° apart) and 1 Mn at 2.26 to 2.31 Å", "N3 and N8": "2 N at 1.29 to 1.35 Å (109 to 110° apart)", "N5": "1 C at 1.33 Å and 1 N at 1.34 Å (C–N–N 104°)", "N6": "1 H at 1.03 Å and 2 C at 1.35 and 1.36 Å (C–N–C 125°)", "H1": "1 O at 0.99 Å, facing 1 N at 1.84 Å (O–H···N 165°)", "H2": "1 O at 0.99 Å, facing 1 N at 1.73 Å (O–H···N 169°)", "H3": "1 N at 1.03 Å, facing 1 N at 1.87 Å (N–H···N 168°)"}, "lowest_mixture_of_other_formulas": [{"formula": "C3H6N6", "space_group": "P2_1/c", "share_of_atoms": 0.469, "formation_energy_eV_per_atom": -0.23}, {"formula": "N2", "space_group": "P4_2/mnm", "share_of_atoms": 0.359, "formation_energy_eV_per_atom": -0.047, "structure_is_from": "the Materials Project"}, {"formula": "Mn3O4", "space_group": "I4_1/amd", "share_of_atoms": 0.109, "formation_energy_eV_per_atom": -2.125}, {"formula": "MnN", "space_group": "Fm-3m", "share_of_atoms": 0.031, "formation_energy_eV_per_atom": -0.664, "structure_is_from": "the Materials Project"}, {"formula": "C", "share_of_atoms": 0.031}], "energy_above_that_mixture_meV_per_atom": 230}, "measured": ["Measured at an unlisted temperature: a = 6.412 Å, b = 9.724 Å, c = 11.886 Å and β = 117.38° (Inorganic Chemistry, 2008; COD 4306105). The relaxed volume is 5.3% smaller. In the measured cell, the relaxed fractional coordinates put every atom but H within 0.18 Å of its measured place, and every H within 0.37 Å. A measured place of H is often rough, above all where it was found with X-rays, which hardly see H and put it too near the atom that it is bonded to.", "Measured: volume 10.25 Å³/atom (296 K, diffraction)."], "structure": {"cell": {"a": 6.246, "b": 9.622, "c": 11.51, "beta": 115.73}, "sites": [["Mn", "4e", 0.1645, 0.1639, 0.1299], ["C", "4e", 0.1598, 0.5576, 0.9373], ["C", "4e", 0.3157, 0.725, 0.1092], ["O", "4e", 0.3335, 0.1828, 0.0006], ["N", "4e", 0.0113, 0.1334, 0.6532], ["N", "4e", 0.028, 0.0621, 0.2664], ["N", "4e", 0.0886, 0.0543, 0.7601], ["N", "4e", 0.1805, 0.6653, 0.5505], ["N", "4e", 0.1874, 0.0643, 0.3907], ["N", "4e", 0.2907, 0.5937, 0.0626], ["N", "4e", 0.272, 0.5615, 0.6366], ["N", "4e", 0.4484, 0.6064, 0.7396], ["N", "4e", 0.4855, 0.7412, 0.7258], ["H", "4e", 0.264, 0.1231, 0.9235], ["H", "4e", 0.3008, 0.2223, 0.4632], ["H", "4e", 0.3933, 0.5178, 0.1253]], "relaxed_in": "r²SCAN+rVV10", "before_relaxation": {"source": "a measured one from the Crystallography Open Database", "space_group": "P2_1/c", "cell": {"a": 6.412, "b": 9.724, "c": 11.886, "beta": 117.38}, "sites": [["Mn", "4e", 0.1653, 0.1638, 0.1331], ["C", "4e", 0.1612, 0.5627, 0.9359], ["C", "4e", 0.3142, 0.7275, 0.1068], ["O", "4e", 0.3247, 0.1918, 0.0064], ["N", "4e", 0.0055, 0.1384, 0.6543], ["N", "4e", 0.0485, 0.0504, 0.2663], ["N", "4e", 0.0717, 0.063, 0.7617], ["N", "4e", 0.1825, 0.6636, 0.5479], ["N", "4e", 0.1997, 0.0549, 0.3919], ["N", "4e", 0.2788, 0.596, 0.0617], ["N", "4e", 0.2803, 0.5597, 0.6314], ["N", "4e", 0.4586, 0.6042, 0.7329], ["N", "4e", 0.4887, 0.7399, 0.7197], ["H", "4e", 0.287, 0.127, 0.953], ["H", "4e", 0.318, 0.2354, 0.466], ["H", "4e", 0.3338, 0.53, 0.1156]]}}, "notes_on_the_results": {"notes": ["DFT reaches this structure both by itself and after a learned potential has taken the relaxation's first steps. No distortion of lower symmetry was looked for, except any that an order of spins or orbitals brings, so the crystal may be unstable against one.", "Its volume ends 5% smaller than in the measured structure from which it began.", "Through its 1 O and 5 N, Mn shares corners with 3 C. Through its 3 N, C1 shares corners with 1 Mn and 1 C (C–N–C 125°). Through its 3 N, C2 shares corners with 2 Mn and 1 C (C–N–C 125°).", "The band gap is indirect, from a point near k = (0.3, 0.17, 0.09) to Γ. The least direct gap lies at Γ. Here k is in the reciprocal axes of the conventional cell."]}, "run_times": {"relaxation_and_ground_state": ["The learned potential PET-OMat, first guess at the structure, which DFT may not use (64 atoms): 31 s on 4 vCPUs (AMD EPYC).", "r²SCAN+rVV10 single point, 19 runs (spin-polarised): from 13 s (64 atoms, 16 k-points) to 67 s (64 atoms, 60 k-points) on 16 vCPUs (AMD EPYC), summing to 7.3 min.", "r²SCAN+rVV10 relaxation, 3 runs (64 atoms, spin-polarised): from 15 s (16 k-points, 2 steps) to 56 s (16 k-points, 11 steps) on 16 vCPUs (AMD EPYC), summing to 1.8 min.", "r²SCAN+rVV10 single point with band energies, 2 runs (64 atoms, 60 k-points, spin-polarised): 51 s (bands at 39 k-points) and 92 s (bands at 96 k-points) on 16 vCPUs (AMD EPYC).", "Together these used 3.1 vCPU-hours."]}}